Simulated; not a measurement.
{"formula": "Sr5SeS4", "space_group": "C2/m", "property": "point defect", "of": {"defect": "interstitial S"}, "method": {"name": "r²SCAN+rVV10 supercell at one k-point, searched from several starting structures in PBEsol, corrected for its size, and set against HSE06's band edges", "program": "VASP 6.6.1, with our DFT code for the band edges and the permittivity, and pydefect 0.10.1 for the correction"}, "notes": ["Charges from +2 to −2 were calculated, in a supercell of 50 atoms whose images lie 10.5 Å apart. There, at one mean-value k-point, away from Γ, VASP relaxed 16 defect structures with PBEsol, and then, with r²SCAN+rVV10, the best at each charge that the defect held. A relaxation stops, often at its first step in the second functional, once it is predicted to gain under 4 meV more in the first or 8 meV in the second, and that gain is counted. One that runs out of steps may have up to 50 meV left. The size correction (after Kumagai and Oba) uses a static permittivity of 10.3.", "The remaining notes are on the crystal's structure and ground state.", "The gap in r²SCAN+rVV10 is typically 20 to 30% too narrow, by our tests."], "caution": "Some of these results are doubtful; see the notes after them.", "structure": {"cell": {"a": 14.216, "b": 4.285, "c": 10.502, "beta": 119.5}, "sites": [["Sr", "2a", 0, 0, 0], ["Sr", "4i", 0.2019, 0, 0.8045], ["Sr", "4i", 0.3969, 0, 0.6034], ["Se", "2c", 0, 0, 0.5], ["S", "4i", 0.2007, 0, 0.2981], ["S", "4i", 0.4008, 0, 0.0996]], "relaxed_in": "r²SCAN+rVV10", "starting_structure": "a calculated one from the Alexandria database"}, "values": {"host_band_gap_eV": 3.29, "stable_charges": [2, 1, 0, -2], "transition_levels": [{"charges": "+2/+1", "above_valence_band_eV": 0.23, "below_conduction_band_eV": 3.06}, {"charges": "+1/0", "above_valence_band_eV": 0.28, "below_conduction_band_eV": 3.01}, {"charges": "0/-2", "above_valence_band_eV": 3.02, "below_conduction_band_eV": 0.27}], "formation_energy_with_fermi_level_at_valence_band_top_eV": {"+2": 1.2, "+1": 1.43, "0": 1.71, "-2": 7.74}, "formation_energy_with_fermi_level_in_mid_gap_eV": 1.71, "growth_for_these_energies": {"favours_the_defect": "most", "chemical_potentials_from_elements_at_0_K_eV": {"S": -0.2}, "in_equilibrium_with": ["elemental Se", "solid SrS from the Materials Project", "solid SrSe from the Materials Project"]}, "opposite_growth": {"chemical_potentials_from_elements_at_0_K_eV": {"S": -4.98}, "in_equilibrium_with": ["elemental Sr", "solid SrS from the Materials Project"], "adds_to_formation_energy_eV": 4.78}, "unpaired_electrons": {"+2": 0, "+1": 1, "0": 0, "-2": 0}}, "ground_state": {"method": "r²SCAN+rVV10", "program": "our DFT code", "energy_above_hull_meV_per_atom": 5, "magnetic_order": "none"}, "notes_on_the_results": {"notes": ["Aligned by the mean electrostatic potential, HSE06's valence-band top lies 0.37 eV below r²SCAN+rVV10's, and its conduction-band bottom 0.21 eV above r²SCAN+rVV10's, whose gap is 2.71 eV with the supercell's settings. Unless it is said below, a deep level stays put while those edges move, so its depth changes by that edge's shift.", "The level (0/−2) takes more than one electron at once (negative U), and there the charge −1 lies 0.29 eV higher with its hole self-trapped (and its self-interaction taken out).", "At a charge of −2, it has 4 Sr at 2.67 Å and 4 S at 3.07 to 3.10 Å. At a charge of 0, it has 1 S at 2.07 Å, and one S atom has moved 1.0 Å away from it. At a charge of +1, with one unpaired electron and 80% of the atoms' spin on one S and two Se, it has 2 Se at 2.27 to 2.63 Å and 2 Sr at 2.73 Å. At a charge of +2, it has 2 Se at 2.41 Å, 1 S at 2.48 Å and 1 Sr at 2.69 Å, and one Sr atom has moved 0.7 Å away from it.", "These energies put the crystal 5 meV per atom above its competing phases of other formulas, which is within the functional's error, so it is taken as level with them, which narrows the chemical potentials' range or fixes them. From its element at 0 K, whatever else that would form, it costs 0.20 eV less.", "The following capture's numbers are only for information, and aren't settled, since one of its two states is never stable. At a charge of −1 the defect can capture an electron from the conduction-band bottom, which frees 0.56 eV. The atoms then move, by 5.9 amu^½ Å in mass-weighted distance, and give 0.67 eV to phonons, which is more than that, so it gives off no light. Of that relaxation, 0.11 eV is the correction for the cell's size, mostly for the ions' polarisation beyond it. The motion and its forces are only those within the cell. By the forces that set off that motion, the phonons' mean energy is 27 meV, and so the Huang–Rhys factor is 25. The two states' parabolas cross 0.00 eV up, which is the classical barrier to capture without light. Any error in HSE06's gap passes into these energies. This capture is at the level (−1/−2), 2.73 eV above the valence-band top and 0.56 eV below the conduction-band bottom. That isn't among the levels above, since the state at a charge of −1 misses being stable by 0.29 eV where it comes nearest. In that state the hole traps itself. It is shared by two S, which close from 3.07 to 2.67 Å and hold 43% and 28% of its orbital.", "That near the valence-band top, and at so high a charge, (+2/+1) may not lie in the gap at all, given the error of the correction for the cell's size. That near the conduction-band bottom, and at so high a charge, (0/−2) may not lie in the gap at all, given the error of the correction for the cell's size.", "With the Fermi level at the valence-band top, the formation energy is 5.01 eV at a charge of −1. By these runs that charge is never stable.", "The level (+2/+1) lies inside r²SCAN's own valence band, and would leave the gap if it moved with that edge to HSE06's. The level (+1/0) lies inside r²SCAN's own valence band, and would leave the gap if it moved with that edge to HSE06's. The charge +1 is stable by only 0.03 eV, which is within this method's error, so it may not be stable at all. Each charge's spin was chosen at a k-point that splits degenerate levels, and in PBEsol unless another came close there, so a higher one may be the true one. Only its likeliest places were calculated, so a lower one may have been missed. Only the nearest neighbours are listed, so longer bonds may be left out. HSE06 often makes so wide a gap too narrow, by a few tenths of an eV or, in the widest, by over 2 eV, so levels may lie further from one edge or both than is given, and one just inside the true gap may be missed. The edges' error also passes into the formation energies of charged states, and of those with a shallow or localised carrier."], "on_the_method": {"known_error": "This sort of defect wasn't checked systematically, but donors' levels deeper than 0.1 eV were 0.4 eV from measured ones on average, and anion vacancies' 0.6 eV; formation energies were 0.5 eV off for Schottky and Frenkel pairs, nearly all in halides, and a like calculation of neutral oxygen vacancies was 0.8 eV off."}}, "run_times": {"this_property": ["Our DFT code, r²SCAN single point, 2 runs (10 atoms): 6 s (36 k-points) and 16 s (144 k-points) on 4 vCPUs (AMD EPYC).", "Our DFT code, r²SCAN single point with band energies (10 atoms, 36 k-points, bands at 86 k-points): 8 s on 16 vCPUs (AMD EPYC).", "Our DFT code, r²SCAN single point with band energies (10 atoms, 36 k-points, bands at 33 k-points): 13 s on 4 vCPUs (AMD EPYC).", "Our DFT code, HSE06 single point with band energies (10 atoms, 36 k-points, bands at 1 k-point): 43 s on 16 vCPUs (Intel Xeon).", "Our DFT code, r²SCAN single point with band energies (10 atoms, 81 k-points, bands at 4 k-points): 12 s on 4 vCPUs (Intel Xeon).", "Our DFT code, r²SCAN DFPT Γ-point phonons, permittivity and Born charges with their ground state (10 atoms, 36 k-points, further k-points of its own for the field's response): 22 s on 16 vCPUs (Intel Xeon).", "pydefect, finite-size charge corrections, 22 runs: 2 to 5 s each on 4 vCPUs (AMD EPYC), summing to 65 s.", "Its runs, timed or not, include those on the perfect crystal, and any on an element, but not those behind its hull of competing phases."]}}